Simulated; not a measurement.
{"formula": "La5Pt2Ge5", "space_group": "C2/m", "property": "orbital make-up of the electronic states", "method": {"name": "r²SCAN, with Löwdin's projections of the states", "program": "our DFT code", "known_error": "In our tests on 61 crystals, our DFT code and VASP agreed within 0.05 eV on a centre and 1 point on a share nine times in ten, but another choice of orbitals often changes a share by 10 to 60% of itself, and typically moves a centre by 0.1 eV, or by 0.3 for an early metal's d and 0.7 for a metal's p."}, "notes": ["Our DFT code projects the states on free atoms' orbitals, made orthogonal by Löwdin's method, and our own script averages over energy, so counts and shares are approximate.", "A shell's centre is the mean energy of the middle 80% of its filled states, over all its element's atoms, and its marks are the means around their 10% and 90% points. Its count includes its share of the bonds, so a formally empty shell has one too.", "Energies are from the Fermi level, and states are counted down to −12 eV, or −17 for La 5d, Ge 4s and Ge 4p. A shell may have gaps between its marks, so its centre is a mean and needn't be a level. Weight in a distant band can pull a mark far out, and the centre too.", "Densities of states are of both spins, and are converged to about 5%, except beside narrow peaks and in dips. Those at the Fermi level are averaged over about 0.1 eV, so beside a steep edge they take in its tail.", "The rest of the states lies in shells that aren't named, such as most elements' outer s, or in no orbital, as between the atoms. Most metals' empty p shells aren't projected on, so their neighbours' counts and shares take in part of that weight.", "The d shell of La is wide enough to take in part of the neighbours' states, so its weight in the filled states and at the Fermi level can be too high.", "The f shell of La is empty in the free atom, so its count is mixed in from other states, and its weight in the filled states and at the Fermi level depends much on the projection.", "These states are calculated without spin–orbit coupling, which would split Pt 5d."], "values": {"filled_shells": {"La 5d": {"electrons_per_atom": 2.0, "centre_eV": -2.34, "lower_mark_eV": -7.2, "upper_mark_eV": -0.4}, "La 4f": {"electrons_per_atom": 0.2, "centre_eV": -1.5, "lower_mark_eV": -4.6, "upper_mark_eV": -0.2}, "Pt 5d": {"electrons_per_atom": 8.9, "centre_eV": -3.47, "lower_mark_eV": -4.4, "upper_mark_eV": -2.0}, "Ge 4s": {"electrons_per_atom": 1.4, "centre_eV": -8.03, "lower_mark_eV": -9.1, "upper_mark_eV": -4.3}, "Ge 4p": {"electrons_per_atom": 2.9, "centre_eV": -1.92, "lower_mark_eV": -4.6, "upper_mark_eV": -0.4}}, "states_at_the_fermi_level_per_eV_per_atom": 0.42, "mean_states_per_eV_per_atom_in_ranges_from_the_fermi_level": {"−1.5 to 0 eV": 0.78, "−0.3 to 0 eV": 0.67, "0 to 0.3 eV": 0.29, "0 to 1.5 eV": 0.55}, "shares_at_the_fermi_level_percent": {"Ge 4p": 40, "La 5d": 36, "Pt 5d": 10, "La 4f": 6, "Ge 4s": 3, "the rest": 5}, "states_at_the_fermi_level_per_eV_per_atom_of_its_element": {"La 5d": 0.36, "La 4f": 0.063, "Pt 5d": 0.24, "Ge 4s": 0.033, "Ge 4p": 0.4}}, "structure": {"cell": {"a": 15.762, "b": 4.414, "c": 11.652, "beta": 131.15}, "sites": [["La", "2a", 0, 0, 0], ["La", "4i", 0.1122, 0, 0.4199], ["La", "4i", 0.1981, 0, 0.8202], ["Pt", "4i", 0.3568, 0, 0.7419], ["Ge", "2d", 0, 0.5, 0.5], ["Ge", "4i", 0.2513, 0, 0.3094], ["Ge", "4i", 0.4419, 0, 0.163]], "relaxed_in": "r²SCAN", "starting_structure": "a calculated one from the Alexandria database"}, "ground_state": {"method": "r²SCAN", "program": "our DFT code", "energy_above_hull_meV_per_atom": 83, "magnetic_order": "none"}, "notes_on_the_results": {"notes": ["Within 1.5 eV of the Fermi level the density of states, per eV and atom and averaged over about 0.1 eV, is highest (1.00) at −0.75 eV. It stays above half of that from −2.12 to −0.03 eV, which reaches beyond those 1.5 eV. Within 1.5 eV of the Fermi level it is lowest (0.28) at +0.15 eV."]}, "run_times": {"this_property": ["Our DFT code, r²SCAN single point with density of states (12 atoms, 9×9×9 k-mesh, 16×16×16 k-mesh for the density of states): 3.1 min on 16 vCPUs (AMD EPYC)."]}}